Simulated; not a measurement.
{"formula": "Ti2CrRh", "space_group": "P4/mmm", "property": "surface energy and work function", "of": {"face": "(1 1 0)", "termination": "Ti2CrRh, with Ti2CrRh at 2.15 Å beneath it as cut"}, "method": {"name": "r²SCAN on a slab", "program": "dft", "known_error": "In our r²SCAN tests on four faces of Fe and Ni, work functions were 0.25 to 1.0 eV too low, and Fe's mean surface energy matched measurement; other magnets' are untested."}, "notes": ["The slab was started in the crystal's magnetic order, and no other was tried at the face.", "The surface stress is rough: in our test on one face of a metal, it went from 0.8 to 1.9 N/m with the mesh and the thickness.", "The moments are sizes, for each element's outermost atoms, however deep those lie. Each is within a sphere whose radius is about 0.4 of its atom's shortest bond, so a change in that bond at the face changes the value by that alone.", "The slab is bare and stoichiometric. A learned potential (PET-OMat) chose its cut and starting positions, from which r²SCAN relaxed it. A reconstruction may have been missed, and no other thickness was tried.", "The remaining notes are on the crystal's structure and ground state.", "r²SCAN puts the magnetic metals Cr, Fe and Co too low in energy beside many of their compounds, so one that has been made can seem unstable, most of all where that element is among its competing phases.", "r²SCAN can give a metal moments that are too large, or that the real one lacks, and can choose the wrong order."], "caution": "The crystal's structure or ground state is in some doubt; see the notes after the results.", "values": {"surface_energy_J_per_m2": 2.25, "work_function_eV": 4.33, "tensile_surface_stress_averaged_over_directions_N_per_m": 1.1, "outer_atoms_move_out_from_slab_middle_A": {"Ti": 0.04, "Cr": -0.04, "Rh": -0.15}, "moment_within_spheres_of_topmost_atoms_μB": {"Ti": 0.17, "Cr": 3.1}, "their_moment_within_spheres_in_the_crystal_μB": {"Ti": 0.35, "Cr": 1.62}}, "structure": {"cell": {"a": 3.041, "c": 6.212}, "sites": [["Ti", "2g", 0, 0, 0.2431], ["Cr", "1c", 0.5, 0.5, 0], ["Rh", "1d", 0.5, 0.5, 0.5]], "relaxed_in": "r²SCAN", "starting_structure": "a calculated one from the Open Quantum Materials Database", "slab": {"atoms": 20, "thickness_A": 10.8, "surface_cell": {"a": 4.3, "b": 6.21, "gamma": 90.0}}}, "ground_state": {"method": "r²SCAN", "program": "dft", "energy_above_hull_meV_per_atom": 30, "magnetic_order": "ferromagnetic", "kind_of_order_is_decided_in_this_method": false}, "notes_on_the_results": {"notes": ["The cut breaks 15.0 Ti–Cr (2.63 Å), 15.0 Ti–Rh (2.68 Å), 15.0 Ti–Ti (3.04 Å), 7.5 Cr–Cr (3.04 Å) and 7.5 Rh–Rh (3.04 Å) bonds per nm², for the two new faces together.", "The remaining notes are on the crystal's structure and ground state.", "Learned potentials relaxed some other structures of this formula and put them higher, and DFT didn't calculate them, so one may still be lower.", "The magnetic order is undecided, since the lowest states are too close to rank with confidence."]}, "run_times": {"this_property": ["The learned potential PET-OMat, first guess at the structure, which DFT may not use (4 atoms): 13 s on 4 vCPUs (AMD EPYC).", "The learned potential PET-OMat, screening and relaxations of candidate slabs, 3 runs (at most 96 atoms): from 27 s (1 face) to 84 s (14 faces) on 16 vCPUs, summing to 2.4 min.", "r²SCAN relaxation in a fixed cell, 3 runs (spin-polarised, cell with vacuum): from 42 s (12 atoms, 144 k-points, 4 steps) to 3.3 min (24 atoms, 72 k-points, 5 steps) on 4 vCPUs, summing to 6.0 min.", "r²SCAN single point, 6 runs (spin-polarised): from 15 s (4 atoms, 3,564 k-points) to 5.8 min (24 atoms, 162 k-points, cell with vacuum) on 4 vCPUs, summing to 12 min.", "r²SCAN single point (12 atoms, 324 k-points, spin-polarised, cell with vacuum): 38 s on 16 vCPUs (AMD EPYC).", "r²SCAN relaxation in a fixed cell, 2 runs (spin-polarised, cell with vacuum, 5 steps): 89 s (32 atoms, 36 k-points) and 1.8 min (16 atoms, 72 k-points) on 16 vCPUs.", "r²SCAN single point, 2 runs (spin-polarised, cell with vacuum): 61 s (16 atoms, 162 k-points) and 97 s (32 atoms, 90 k-points) on 16 vCPUs.", "r²SCAN single point (4 atoms, 3,564 k-points, spin-polarised): 52 s on 4 vCPUs (Intel Xeon).", "Together these used 3.7 vCPU-hours.", "These runs were for 5 cuts of its faces together."]}}